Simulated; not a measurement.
{"formula": "ScRhTe", "space_group": "F-43m", "property": "Seebeck coefficient against doping and temperature", "of": {"carriers": "electrons"}, "method": {"name": "Boltzmann equation at a constant relaxation time, on r²SCAN's bands with spin–orbit coupling", "program": "The DFT code and BoltzTraP2 26.3.1", "known_error": "In our tests on 18 doped crystals with gaps under 1 eV in r²SCAN, it missed 76 measured coefficients by 24 μV/K in the median, and nine in ten by under 100."}, "notes": ["BoltzTraP2 interpolated the bands from 144 k-points that symmetry leaves distinct, and misses further points near the edges by about 1 meV.", "Each mass is that of one parabolic band with as many electrons and the same conductivity or Seebeck coefficient. Those are of the electrons alone, and count the undoped crystal's own among them.", "While one sign of carrier conducts, the coefficient depends on how the relaxation time changes with energy, and not on its length. The second set of values has scattering in proportion to the density of states, which in doped crystals missed measurements by more, nearly always falling short, and sometimes had the wrong sign.", "Doping only moves the Fermi level in the static crystal's bands, which is crude at 10²¹ per cm³. Phonon drag and polarons are left out, and whether the crystal can be so doped or so heated isn't calculated."], "caution": "Some of these results are doubtful; see the notes after them.", "values": {"net_doping_per_cm3": [1e+18, 1e+19, 1e+20, 1e+21], "seebeck_coefficient_microvolt_per_K": {"300 K": [-604, -406, -210, -68], "600 K": [-684, -494, -298, -129], "900 K": [-86, -510, -356, -174]}, "seebeck_coefficient_with_scattering_by_density_of_states_microvolt_per_K": {"300 K": [-549, -353, -168, -5], "600 K": [-576, -429, -234, -58], "900 K": [350, -273, -282, -103]}, "conductivity_over_relaxation_time_1e18_per_ohm_m_s": {"300 K": [0.051, 0.51, 5.2, 43], "600 K": [0.046, 0.45, 4.5, 37], "900 K": [0.14, 0.39, 3.7, 32]}, "undoped_seebeck_coefficient_microvolt_per_K": {"600 K": 134, "900 K": 108}, "undoped_seebeck_coefficient_with_scattering_by_density_of_states_microvolt_per_K": {"600 K": 580, "900 K": 397}, "undoped_conductivity_over_relaxation_time_1e18_per_ohm_m_s": {"600 K": 0.0064, "900 K": 0.14}, "undoped_carriers_of_each_sign_per_cm3": {"600 K": 5.2e+16, "900 K": 1.4e+18}, "fermi_level_above_the_conduction_band_bottom_eV": {"300 K": [-0.11, -0.05, 0.02, 0.15], "600 K": [-0.28, -0.16, -0.04, 0.12], "900 K": [-0.43, -0.3, -0.12, 0.09]}, "conductivity_mass_in_electron_masses": {"300 K": [0.56, 0.55, 0.54, 0.65], "600 K": [0.62, 0.62, 0.63, 0.75], "900 K": [0.75, 0.75, 0.76, 0.87]}, "seebeck_mass_in_electron_masses": {"300 K": [2.4, 2.4, 2.3, 2.3], "600 K": [2.3, 2.3, 2.3, 2.5], "900 K": [2.4, 2.4, 2.5, 2.5]}, "highest_power_factor_over_relaxation_time_1e10_W_per_m_K2_s": {"300 K": 25, "600 K": 63, "900 K": 98}, "doping_at_that_power_factor_per_cm3": {"300 K": 2e+20, "600 K": 7e+20, "900 K": 1e+21}, "seebeck_coefficient_at_that_power_factor_microvolt_per_K": {"300 K": -150, "600 K": -147, "900 K": -174}, "gap_of_these_bands_eV": 0.77}, "structure": {"cell": {"a": 6.276}, "sites": [["Sc", "4a", 0, 0, 0], ["Rh", "4c", 0.25, 0.25, 0.25], ["Te", "4b", 0.5, 0.5, 0.5]], "relaxed_in": "r²SCAN", "starting_structure": "a calculated one from the Materials Project"}, "ground_state": {"method": "r²SCAN", "program": "dft", "energy_above_hull_meV_per_atom": 0, "magnetic_order": "none"}, "notes_on_the_results": {"notes": ["The undoped crystal's own electrons and holes change the coefficient by 10 μV/K or more up to 10¹⁹ per cm³ at 900 K, and the second set's often at heavier doping and lower temperature too. Those values hang on the gap, and on giving electrons and holes the same relaxation time. r²SCAN usually makes a gap too narrow. HSE06 gives these bands a gap of 0.91 eV.", "The bands have a gap of 0.77 eV, against a gap of 0.84 eV without spin–orbit coupling.", "Within 0.3 eV of their bottom, the conduction bands have minima at Γ (one valley).", "The undoped values hang on the gap, and the coefficient above all on the assumption that electrons and holes have the same relaxation time. At 600 K they hold only for a perfect crystal, since a real one's defects can outnumber so few carriers. At 300 K the gap is too wide for the sums to give them.", "The highest power factor is sought among the dopings of 10¹⁷ to 10²¹ per cm³ that give the coefficient the carriers' own sign, and leave the Fermi level within 0.5 eV of the gap. At 900 K it is still rising at one of those limits.", "The remaining notes are on the crystal's structure and ground state.", "Without spin–orbit coupling, a narrow gap in r²SCAN of a compound of Sb, Te, Hg or Tl can be too wide as well as too narrow."]}, "run_times": {"this_property": ["r²SCAN+SOC single point with band energies, 4 runs (3 atoms, 7×7×7 k-mesh): from 6 s (bands at 6 k-points) to 11 s (bands at 67 k-points) on 4 vCPUs, summing to 34 s.", "BoltzTraP2, band interpolation and Boltzmann transport (3 atoms, 14 bands, 144 irreducible k-points): 24 s on 4 vCPUs (AMD EPYC).", "BoltzTraP2, band interpolation and search for valleys (3 atoms, 14 bands, 144 irreducible k-points): 32 s on 4 vCPUs (AMD EPYC).", "Together these used 6.0 vCPU-minutes."]}}